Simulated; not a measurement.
{"formula": "CsLi2AcBi2", "space_group": "P-3m1", "property": "Bader charges", "method": {"name": "r²SCAN+rVV10, with Bader's analysis of the density", "program": "our DFT code", "known_error": "In our tests on over 100 crystals, our DFT code's and VASP's mean charges of an element differed by 0.01 e in the median, and by about 0.3 e at most, in perchlorates, where our DFT code's match a calculation with all the electrons."}, "notes": ["A Bader charge is not an oxidation state: in a salt it's usually smaller, and in an alloy it also counts how the atoms share the space.", "Our own script averages the atoms' charges, and gives any maximum of the density on a bond between two like atoms of a non-metal or metalloid to those atoms.", "The values leave out spin–orbit coupling.", "The remaining notes are on the crystal's structure and ground state.", "The ground state's two gaps alone don't show whether spin–orbit coupling has inverted the bands.", "Without spin–orbit coupling, the gap in r²SCAN+rVV10 of a compound of Pb, Bi or Po can be far wider than the real one, as it is in PbTe and Bi₂Te₃.", "With spin–orbit coupling a gap in r²SCAN+rVV10 is usually too narrow, unless the bands are inverted, so it needn't be nearer the real one than the gap without."], "values": {"mean_charges_e": {"Cs": 0.67, "Li": 0.86, "Ac": 1.68, "Bi": -2.03}, "mean_basin_volumes_Å3": {"Cs": 44.8, "Li": 4.6, "Ac": 29.6, "Bi": 62.8}}, "structure": {"cell": {"a": 4.924, "c": 9.961}, "sites": [["Cs", "1a", 0, 0, 0], ["Li", "2d", "1/3", "2/3", 0.2743], ["Ac", "1b", 0, 0, 0.5], ["Bi", "2d", "1/3", "2/3", 0.7039]], "relaxed_in": "r²SCAN+rVV10", "starting_structure": "a calculated one from the Alexandria database"}, "ground_state": {"method": "r²SCAN+rVV10", "program": "our DFT code", "energy_above_hull_meV_per_atom": 0, "magnetic_order": "none"}, "run_times": {"this_property": ["Our DFT code, r²SCAN+rVV10 single point with Bader charges (6 atoms, 243 k-points): 23 s on 4 vCPUs (Intel Xeon)."]}}